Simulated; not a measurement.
{"formula": "BiSbO4", "space_group": "C2/c", "property": "relaxed structure and ground state", "method": {"name": "optB88-vdW", "program": "VASP 6.6.1", "in_general": "The crystal is relaxed with density functional theory in VASP, a plane-wave PAW code, using optB88-vdW, a nonlocal van der Waals functional, with spin. DFT starts from a learned potential's guess (PET-MAD or PET-OMat) where that lies near the starting structure, and from the starting structure too where the guess goes far. A few collinear magnetic orders are tried wherever a moment survives, and the relaxation keeps the starting symmetry unless such an order lowers it. All this is at 0 K, for perfectly ordered crystals, without zero-point energy, spin–orbit coupling or a Hubbard U. VASP gives the energies, forces and stresses, and our own optimiser moves the atoms and the cell, with the stress corrected for the finite cutoff.", "caveats": ["Spin–orbit coupling, which is left out, may narrow this gap. In our tests on 266 insulators with bismuth, pooled over methods from PBE and r²SCAN to hybrids and G₀W₀, it took 0.45 eV off the gap in the median, and up to 1.7."]}, "values": {"volume_Å3_per_atom": 13.38, "density_g_per_cm3": 8.16, "formation_energy_eV_per_atom": -1.519, "band_gap_eV": 2.58, "least_direct_gap_eV": 2.62, "magnetic_order": "none"}, "structure": {"cell": {"a": 12.105, "b": 4.986, "c": 5.538, "beta": 106.07}, "sites": [["Bi", "4e", 0, 0.2434, 0.25], ["Sb", "4c", 0.25, 0.25, 0], ["O", "8f", 0.0955, 0.094, 0.9628], ["O", "8f", 0.1845, 0.4508, 0.6712]], "relaxed_in": "optB88-vdW", "starting_structure": "a measured one from the Crystallography Open Database", "before_relaxation": {"space_group": "C2/c", "cell": {"a": 12.029, "b": 4.878, "c": 5.452, "beta": 105.29}, "sites": [["Bi", "4e", 0, 0.2375, 0.25], ["Sb", "4c", 0.25, 0.25, 0], ["O", "8f", 0.095, 0.091, 0.966], ["O", "8f", 0.188, 0.458, 0.678]]}}, "measured": ["Measured at 293 K: a = 12.029 Å, b = 4.878 Å, c = 5.452 Å and β = 105.29° (Acta Chemica Scandinavica, 1995; COD 1558107). The relaxed volume is 4.1% larger. In the measured cell, the relaxed fractional coordinates put every atom within 0.06 Å of its measured place."], "notes_on_the_results": {"notes": ["Relaxed BiSbO₄: space group C2/c, 12 atoms in the primitive cell, 13.38 Å³ per atom, 8.16 g/cm³", "Neighbours: Bi has 8 O (4 at 2.19 to 2.33 and 4 at 2.84 to 2.93 Å). Sb has 6 O (2 at 1.98 and 4 at 2.04 Å) [SbO₆ octahedron, angles 82 to 98°]. O1 has 1 Sb at 1.98 Å and 2 Bi at 2.19 and 2.33 Å. O2 has 2 Sb at 2.04 Å (132° apart) and 2 Bi at 2.84 and 2.93 Å. The shortest Bi–Sb distance is 3.66 Å, Bi–Bi 3.68 Å and Sb–Sb 3.73 Å.", "Formation energy: −1.519 eV per atom, from rhombohedral Bi (space group R-3m), rhombohedral Sb (space group R-3m) and O₂ molecules.", "Magnetism: no moments survive from a start with parallel spins.", "Band gap (optB88-vdW): 2.58 eV, indirect, from Γ to a point near k = (0.67, 0, 0.03). The least direct gap is 2.62 eV, at a point near k = (0.54, 0, 0.05). Spin–orbit coupling, which is left out, may narrow this gap. In our tests on 266 insulators with bismuth, pooled over methods from PBE and r²SCAN to hybrids and G₀W₀, it took 0.45 eV off the gap in the median, and up to 1.7. Here k is in the reciprocal axes of the conventional cell."]}, "run_times": {"this_calculation": ["VASP, optB88-vdW single point, 2 runs (12 atoms): 74 s (36 k-points, spin-polarised, light settings) and 1.8 min (128 k-points) on 16 vCPUs (AMD EPYC).", "The learned potential PET-OMat, finite-difference Hessian to precondition DFT's relaxation (12 atoms): 13 s on 4 vCPUs (AMD EPYC).", "VASP, optB88-vdW relaxation (12 atoms, 36 k-points, 4 steps): 3.0 min on 16 vCPUs (AMD EPYC).", "VASP, optB88-vdW single point with band energies (12 atoms, 60 k-points, bands at 157 k-points): 4.4 min on 16 vCPUs (AMD EPYC).", "Together these used 2.8 vCPU-hours."]}}